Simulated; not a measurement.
{"formula": "TlGaI4", "space_group": "P2_1/c", "property": "effective masses", "method": {"name": "r²SCAN+rVV10 without spin–orbit coupling or phonons, as the bare bands' conductivity masses, averaged over each edge's carriers at 300 K", "program": "The DFT code and BoltzTraP2 26.3.1", "known_error": "Without spin–orbit coupling, masses in compounds of Tl, Pb, Bi, Po or At can be far off, and in our tests on two lead chalcogenides were about four times the measured ones or more."}, "notes": ["A carrier's mass is the harmonic mean over directions.", "The distance to the next band is the least at one k-point, among the states within 0.1 eV of the edge.", "Spin–orbit coupling on its heavy atoms can change the masses markedly.", "Coordinates of k are in the reciprocal axes of the conventional cell.", "The remaining notes are on the crystal's structure and ground state.", "Without spin–orbit coupling, the gap in r²SCAN+rVV10 of a halide of Tl or Pb is typically about 10% too narrow.", "With spin–orbit coupling a gap in r²SCAN+rVV10 is usually too narrow, so it needn't be nearer the real one than the gap without."], "caution": "The crystal's structure or ground state is in some doubt; see the notes after the results.", "structure": {"cell": {"a": 7.943, "b": 7.779, "c": 15.937, "beta": 96.55}, "sites": [["Tl", "4e", 0.2416, 0.009, 0.1402], ["Ga", "4e", 0.2575, 0.14, 0.8608], ["I", "4e", 0.0786, 0.2311, 0.4696], ["I", "4e", 0.073, 0.1023, 0.7189], ["I", "4e", 0.3621, 0.657, 0.4131], ["I", "4e", 0.4953, 0.1462, 0.3389]], "relaxed_in": "r²SCAN+rVV10", "starting_structure": "a calculated one from the Materials Project"}, "values": {"electron_mass_mₑ": 1.5, "electron_masses_by_direction_mₑ": {"at 8° from c": 0.74, "at 8° from the normal to the bc plane": 2.0, "along b": 5.3}, "electron_density_of_states_mass_mₑ": 2.7, "effective_density_of_conduction_states_at_300_K_per_cm3": 1.1e+20, "conduction_bottom_at": "near k = (0.31, 0.04, −0.03)", "distance_to_the_next_conduction_band_eV": 0.05, "hole_mass_mₑ": 2.9, "hole_masses_by_direction_mₑ": {"along b": 2.4, "along a": 2.6, "normal to the ab plane": 4.4}, "hole_density_of_states_mass_mₑ": 3.9, "effective_density_of_valence_states_at_300_K_per_cm3": 1.9e+20, "valence_top_at": "Γ", "distance_to_the_next_valence_band_eV": 0.0}, "ground_state": {"method": "r²SCAN+rVV10", "program": "dft", "energy_above_hull_meV_per_atom": 0, "magnetic_order": "none"}, "notes_on_the_results": {"notes": ["The remaining notes are on the crystal's structure and ground state.", "Learned potentials relaxed some other structures of this formula and put them higher, and DFT didn't calculate them, so one may still be lower.", "The ground state's band edges weren't searched for again with spin–orbit coupling, so its gap with that may be too wide."]}, "run_times": {"this_property": ["r²SCAN+rVV10 single point with band energies, 7 runs (24 atoms, 12 k-points): from 8 s (bands at 1 k-point) to 3.0 min (bands at 320 k-points) on 16 vCPUs (AMD EPYC), summing to 9.9 min.", "BoltzTraP2, band interpolation and Boltzmann transport (24 atoms, 13 bands, 445 irreducible k-points): 8 s on 4 vCPUs (Intel Xeon).", "Together these used 2.6 vCPU-hours."]}}